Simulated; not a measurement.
{"formula": "MnPt12Zn3", "space_group": "P4/mmm", "property": "magnetic ground state among collinear orders", "method": {"name": "r²SCAN", "program": "dft", "known_error": "On metals of V to Ni other than oxides and halides in our tests, it told rightly whether a magnet has a net moment or is an antiferromagnet in 82 of 96, made strong magnets' net moments 14% too large on average, and gave moments to 13 of 22 that have no magnetic order. Its competing phases and elements may have used any of our builds. Put on one zero, their energies agreed within 0.13 meV per atom in nine of ten, but about one magnetic run in fifty ended in another state."}, "notes": ["The moments are spins alone, and a site's is that within a sphere whose radius is about 0.4 of its atom's shortest bond.", "A label such as Pt1 counts that element's sites, in the structure's order.", "The values with spin–orbit coupling rest on a further run, with no atom moved and the spins started along c. All the others leave it out.", "The polarisation is averaged over about 0.1 eV.", "Moments that are too large can reverse the polarisation's sign, as they do in iron.", "In our tests r²SCAN made most magnetic metals' net moments too large, a few by over half. A weak moment can be several times too large, and even a large one may not be real."], "caution": "Some of these results are doubtful; see the notes after them.", "values": {"magnetic_order": "ferromagnetic", "kind_of_order_is_decided_in_this_method": false, "net_moment_μB_per_formula_unit": 4.18, "magnetisation_T": 0.21, "site_moments_μB": {"Mn": 4.02, "Pt1": 0.15, "Pt2": -0.04, "Pt4": 0.08, "Pt5": -0.03}, "spin_polarisation_at_fermi_level_percent": 4, "with_spin_orbit": {"sizes_of_spin_moments_μB": {"Mn": 4.01}, "net_spin_moment_μB_per_formula_unit": 4.13}, "without_it_on_the_same_k_points": {"sizes_of_spin_moments_μB": {"Mn": 4.02}, "net_spin_moment_μB_per_formula_unit": 4.04}, "list_of_orders": [{"order": "parallel spins", "energy_meV_per_magnetic_atom": 0}, {"order": "spins opposed in none of the Mn–Mn pairs at 3.90 Å and all at 15.57 Å", "energy_meV_per_magnetic_atom": 3.9}, {"order": "spins opposed in 1/4 of the Mn–Mn pairs at 3.90 Å and none at 15.57 Å", "energy_meV_per_magnetic_atom": 41}, {"order": "spins opposed in half of the Mn–Mn pairs at 3.90 Å and all at 15.57 Å", "energy_meV_per_magnetic_atom": 54}, {"order": "spins opposed in all of the Mn–Mn pairs at 3.90 Å and none at 15.57 Å", "energy_meV_per_magnetic_atom": 115}]}, "structure": {"cell": {"a": 3.9, "c": 15.574}, "sites": [["Mn", "1a", 0, 0, 0], ["Pt", "1c", 0.5, 0.5, 0], ["Pt", "1d", 0.5, 0.5, 0.5], ["Pt", "2h", 0.5, 0.5, 0.25], ["Pt", "4i", 0, 0.5, 0.1253], ["Pt", "4i", 0, 0.5, 0.3751], ["Zn", "1b", 0, 0, 0.5], ["Zn", "2g", 0, 0, 0.2513]], "relaxed_in": "r²SCAN", "starting_structure": "a calculated one from the Alexandria database"}, "ground_state": {"method": "r²SCAN", "program": "dft", "energy_above_hull_meV_per_atom": 0}, "notes_on_the_results": {"notes": ["By their coarse meshes of k-points, the list's energies can be several meV off.", "The magnetic order is undecided, since the lowest states are too close to rank with confidence. One of them has opposed spins and no net moment, and the values are for another.", "This is the lowest state found from seven collinear starts. The list's distances and energies, per Mn, are from rougher runs with fewer k-points, on the structure relaxed from parallel spins. With the full k-points, and relaxed only where that promised a gain, the best other state lies 0.2 meV per Mn higher. The list leaves out further states, from +55 up."]}}